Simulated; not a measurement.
{"formula": "Tl2SrMgCl6", "space_group": "R-3", "property": "orbital make-up of the electronic states", "method": {"name": "r²SCAN+rVV10, with Löwdin's projections of the states", "program": "our DFT code", "known_error": "In our tests on 61 crystals, our DFT code and VASP agreed within 0.05 eV on a centre and 1 point on a share nine times in ten, but another choice of orbitals often changes a share by 10 to 60% of itself, and typically moves a centre by 0.1 eV, or by 0.3 for an early metal's d and 0.7 for a metal's p."}, "notes": ["Our DFT code projects the states on free atoms' orbitals, made orthogonal by Löwdin's method, and our own script averages over energy, so counts and shares are approximate.", "A shell's centre is the mean energy of the middle 80% of its filled states, over all its element's atoms, and its marks are the means around their 10% and 90% points. Its count includes its share of the bonds, so a formally empty shell has one too.", "Energies are from the valence-band top, and states are counted down to −17 eV. A shell may have gaps between its marks, so its centre is a mean and needn't be a level. Weight in a distant band can pull a mark far out, and the centre too.", "The shares of the highest filled and the lowest empty state are means over any states that are degenerate with them. Those within 0.3 eV can differ, since a flatter band nearby can outweigh that state.", "The rest of the states lies in shells that aren't named, such as most elements' outer s, or in no orbital, as between the atoms. Most metals' empty p shells aren't projected on, so their neighbours' counts and shares take in part of that weight.", "The empty d shell of Sr is projected on for the shares, and not for the counts.", "The d shell of Sr is wide enough to take in part of the neighbours' states, so its weight in the filled states can be too high.", "These states are calculated without spin–orbit coupling, which would split Tl 6p.", "The remaining notes are on the crystal's structure and ground state.", "Without spin–orbit coupling, the gap in r²SCAN+rVV10 of a halide of Tl or Pb is typically about 10% too narrow.", "With spin–orbit coupling a gap in r²SCAN+rVV10 is usually too narrow, so it needn't be nearer the real one than the gap without."], "structure": {"cell": {"a": 7.505, "c": 17.266}, "sites": [["Tl", "6c", 0, 0, 0.2644], ["Sr", "3a", 0, 0, 0], ["Mg", "3b", 0, 0, 0.5], ["Cl", "18f", 0.032, 0.4393, 0.2493]], "relaxed_in": "r²SCAN+rVV10", "starting_structure": "a calculated one from the Alexandria database"}, "values": {"filled_shells": {"Tl 6s": {"electrons_per_atom": 2.0, "centre_eV": -2.75, "lower_mark_eV": -3.9, "upper_mark_eV": -0.2}, "Tl 6p": {"electrons_per_atom": 0.7, "centre_eV": null, "lower_mark_eV": null, "upper_mark_eV": -1.0}, "Cl 3p": {"electrons_per_atom": 5.7, "centre_eV": -1.54, "lower_mark_eV": -3.0, "upper_mark_eV": -0.5}}, "shares_within_0.3_eV_of_the_valence_band_top_percent": {"Cl 3p": 72, "Tl 6s": 26, "Sr 4d": 1, "Tl 6p": 1, "the rest": 1}, "shares_within_0.3_eV_of_the_conduction_band_bottom_percent": {"Tl 6p": 78, "Sr 4d": 6, "Cl 3p": 4, "Tl 6s": 1, "the rest": 11}, "shares_of_the_highest_filled_state_percent": {"Cl 3p": 71, "Tl 6s": 27, "Tl 6p": 1, "the rest": 1}, "shares_of_the_lowest_empty_state_percent": {"Tl 6p": 90, "Tl 6s": 1, "Cl 3p": 1, "the rest": 8}}, "ground_state": {"method": "r²SCAN+rVV10", "program": "our DFT code", "energy_above_hull_meV_per_atom": 42, "magnetic_order": "none"}, "notes_on_the_results": {"notes": ["Part of Tl 6p lies far down, among the s bands, which pull its lower mark down to −14.0 eV, and can pull its centre too, which comes out at −4.12 eV, so neither is given as a value."]}, "run_times": {"this_property": ["Our DFT code, r²SCAN+rVV10 single point with density of states, 2 runs (10 atoms, 4×4×4 k-mesh, 9×9×9 k-mesh for the density of states): 15 to 22 s each on 16 vCPUs (Intel Xeon).", "Of these, the runs added for the analysis of the shells (methods run: r²SCAN+rVV10) used 4.0 vCPU-minutes.", "Of these, the runs added for the analysis of the band edges (methods run: r²SCAN+rVV10) used 5.9 vCPU-minutes.", "A calculation may also rest on runs that weren't added for it."]}}